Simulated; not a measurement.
{"material": "amorphous Zr₃₉Al₂₅Hf₂₅Y₁₁ oxide", "family": "amorphous high-κ oxides", "design": {"base": "Zr", "second": "Al", "second_percent": 25, "third": "Hf", "third_percent": 25, "fourth": "Y", "fourth_percent": 11, "nitrogen": 0}, "nominal_atomic_percent": {"Al": 8.87, "Hf": 8.87, "O": 64.54, "Y": 3.9, "Zr": 13.83}, "method": "One cell of this glass, which learned potentials quenched from the melt and DFT then relaxed. One cell's values scatter about the glass's. Springs kept the hot anions from pairing. So fast a quench leaves more disorder than a real glass has, and the composition may really crystallise or unmix. VASP then calculated the cells in r²SCAN+rVV10 at one k-point, without spin. A cell counts as relaxed if no force is over 0.15 eV/Å. A learned potential proposes how the ions follow a strain or a field, and directions in which it slides are pinned. That can leave one cell's modulus a fifth too high. The moduli are Voigt's averages, an upper bound. Neighbours are counted within 1.32 times the cation's usual distance to its three nearest anions, and their means are over the cations. The mean bond length averages each kind of bond's median. The formation energy is from the elements' crystals and molecules, whose runs had their own cutoff and k-meshes, with no correction. The electrons' responses are plain r²SCAN's. The spectrum is of independent electrons on a finer mesh, with the empty bands raised by HSE06's shift. Tauc's line is fitted where α is 30,000 to 200,000 per cm, and no gap is given where it ends well below the cells' lowest transitions. The index is at 633 nm, from ε∞ in a finite field, with that spectrum's dispersion.", "check_against_measurements": {"summary": "Against measurements on dense films and bulk glasses of oxides and oxynitrides, this method's mean error, and its root-mean-square error in a change, were: density 1% low and 5% (45 cases); Young's modulus 18% low and 21% (29 cases); index 1% high and 3% (34 cases); dielectric constant κ 3% low and 37% (76 cases); Tauc gap 13% low and 23% (31 cases, and 1 with no value). Over amorphous materials of all sorts, they were 1% high and 2% for 50 bond lengths, and 1% high and 13% for 53 coordination numbers. No formation energy or thermal conductivity was compared.", "properties": {"density": {"bar": "met", "least_change_taken_as_resolved": "12%"}, "Young's modulus": {"bar": "missed, with an error in a change of 21% (23% among films), against a bar of 11% and 64% for predicting no change", "least_change_taken_as_resolved": "26%"}, "refractive index": {"bar": "missed, with an error in a change of 4.1% among films, against a bar of 3.5% and 19% for predicting no change", "least_change_taken_as_resolved": "7%"}, "dielectric constant κ": {"bar": "missed, with an error in a change of 37% (45% among films), against a bar of 15% and 90% for predicting no change", "least_change_taken_as_resolved": "57%"}, "Tauc gap": {"bar": "missed, with an error in a change of 23%, against a bar of 9% and 39% for predicting no change", "least_change_taken_as_resolved": "26%"}, "mean bond length": {"bar": "missed, with an error in a change of 2.7% among films, against a bar of 2% and 22% for predicting no change", "least_change_taken_as_resolved": "4%"}, "mean coordination number": {"bar": "missed, with an error in a change of 13% (15% among films), against a bar of 10% and 69% for predicting no change", "least_change_taken_as_resolved": "17%"}}}, "known_limit": "In the comparison with measurements, five of nine films with much La or Zr had a calculated κ of 1.6 to 1.8 times the measured one, though two of LaLuO₃ had a third too little. So a rise in κ that comes from adding either may not be real.", "atoms_in_the_cell": {"Al": 10, "Hf": 9, "O": 67, "Y": 4, "Zr": 14}, "density_g_per_cm3": 6.39, "youngs_modulus_gpa": 156.28, "mean_coordination": 6.405, "mean_bond_length_angstrom": 2.099, "formation_energy_ev_per_atom": -3.598, "static_dielectric_constant": 21.57, "refractive_index": 2.087, "tauc_gap_ev": 5.023, "bulk_modulus_gpa": 138.917, "shear_modulus_gpa": 59.535, "electronic_dielectric_constant": 4.228, "hse06_gap_between_levels_at_gamma_ev": 5.15, "failures": [], "structure_from_the_learned_potential": {"cubic_cell_side_angstrom": 10.634, "positions_angstrom": {"Al": [[3.778, 7.769, 10.481], [4.192, 2.618, 10.563], [5.887, 0.813, 3.902], [8.882, 5.195, 2.172], [9.508, 9.094, 1.368], [10.052, 7.278, 3.808], [9.723, 9.394, 9.363], [7.839, 5.044, 7.182], [6.635, 7.613, 1.278], [5.933, 5.26, 10.153]], "Hf": [[9.624, 7.554, 6.866], [3.828, 5.394, 2.059], [7.409, 0.433, 7.415], [4.197, 9.102, 2.571], [6.246, 7.548, 7.982], [8.52, 10.059, 4.516], [10.558, 0.184, 6.899], [9.282, 1.652, 2.26], [2.842, 5.801, 8.494]], "O": [[5.271, 7.463, 6.013], [7.712, 6.76, 6.51], [3.831, 10.619, 7.959], [7.583, 1.47, 0.989], [9.786, 2.733, 3.871], [2.396, 4.63, 3.869], [5.831, 3.413, 10.514], [5.877, 7.821, 3.004], [0.706, 2.098, 7.098], [8.215, 6.705, 1.514], [3.869, 5.193, 6.9], [2.297, 7.336, 7.223], [3.143, 7.375, 1.651], [8.196, 3.375, 7.871], [8.444, 7.951, 4.142], [3.249, 8.645, 4.355], [10.231, 5.451, 0.537], [8.843, 1.105, 6.034], [5.631, 10.551, 2.396], [10.254, 5.563, 3.284], [6.514, 10.241, 5.114], [10.375, 10.3, 0.251], [4.107, 5.743, 10.169], [6.27, 1.923, 6.612], [8.864, 9.35, 6.422], [6.217, 5.295, 8.253], [4.055, 3.363, 1.819], [4.488, 0.924, 0.237], [5.744, 5.602, 1.387], [5.14, 8.662, 0.686], [2.003, 7.202, 9.816], [8.43, 8.153, 8.685], [4.286, 7.859, 8.712], [1.744, 1.987, 4.158], [7.675, 1.267, 3.63], [1.395, 0.317, 8.865], [1.946, 5.061, 1.236], [9.202, 0.244, 8.498], [2.414, 10.273, 2.261], [6.6, 7.019, 10.054], [2.743, 9.379, 10.397], [2.351, 2.297, 10.314], [0.256, 7.243, 5.333], [0.23, 8.884, 8.002], [6.585, 4.604, 5.871], [5.594, 2.598, 3.932], [9.338, 10.292, 2.648], [3.601, 2.652, 6.167], [1.394, 4.484, 9.001], [6.237, 9.48, 7.667], [0.095, 8.072, 2.374], [7.744, 9.106, 0.809], [10.009, 2.959, 9.629], [7.758, 4.782, 10.181], [10.632, 10.322, 4.829], [9.367, 4.405, 5.921], [8.715, 3.531, 1.515], [0.526, 1.967, 1.46], [4.058, 0.559, 4.371], [1.208, 4.689, 6.321], [9.435, 5.792, 8.148], [4.688, 5.585, 3.927], [2.024, 10.371, 6.365], [4.108, 2.952, 8.722], [10.124, 7.985, 10.558], [6.852, 1.095, 9.253], [7.562, 4.935, 3.447]], "Y": [[7.872, 2.93, 5.148], [6.408, 3.512, 2.089], [2.95, 6.448, 5.337], [4.6, 9.65, 6.053]], "Zr": [[1.694, 0.401, 0.386], [2.714, 1.634, 7.887], [10.461, 3.881, 7.693], [3.541, 2.835, 4.158], [0.459, 4.096, 4.563], [0.797, 3.63, 0.261], [6.514, 6.506, 4.538], [6.242, 0.02, 0.35], [1.035, 6.888, 0.934], [5.214, 3.636, 7.117], [2.368, 9.09, 8.376], [8.697, 6.558, 10.042], [1.911, 10.584, 4.275], [7.971, 2.797, 9.908]]}}, "structure_relaxed_by_dft": {"cubic_cell_side_angstrom": 10.598, "positions_angstrom": {"Al": [[3.759, 7.726, 10.444], [4.181, 2.605, 10.54], [5.866, 0.81, 3.882], [8.882, 5.171, 2.154], [9.475, 9.057, 1.374], [10.018, 7.243, 3.803], [9.672, 9.381, 9.347], [7.826, 5.03, 7.146], [6.6, 7.56, 1.291], [5.924, 5.237, 10.118]], "Hf": [[9.595, 7.541, 6.852], [3.813, 5.375, 2.048], [7.374, 0.424, 7.378], [4.185, 9.087, 2.561], [6.218, 7.515, 7.952], [8.485, 10.026, 4.506], [10.524, 0.2, 6.888], [9.26, 1.631, 2.229], [2.848, 5.784, 8.45]], "O": [[5.244, 7.448, 5.99], [7.686, 6.743, 6.493], [3.815, 10.597, 7.95], [7.594, 1.427, 0.946], [9.756, 2.722, 3.842], [2.395, 4.601, 3.841], [5.825, 3.394, 10.487], [5.853, 7.805, 3.001], [0.705, 2.106, 7.057], [8.201, 6.69, 1.52], [3.87, 5.182, 6.855], [2.284, 7.319, 7.189], [3.127, 7.349, 1.651], [8.165, 3.362, 7.827], [8.41, 7.911, 4.143], [3.222, 8.622, 4.337], [10.189, 5.433, 0.551], [8.811, 1.1, 6.006], [5.629, 10.523, 2.368], [10.239, 5.538, 3.278], [6.488, 10.212, 5.101], [10.323, 10.285, 0.266], [4.096, 5.722, 10.148], [6.24, 1.909, 6.562], [8.8, 9.326, 6.418], [6.195, 5.274, 8.226], [4.043, 3.344, 1.793], [4.447, 0.904, 0.245], [5.744, 5.604, 1.385], [5.118, 8.617, 0.679], [1.983, 7.158, 9.773], [8.397, 8.14, 8.662], [4.26, 7.81, 8.678], [1.724, 1.957, 4.157], [7.646, 1.268, 3.595], [1.365, 0.325, 8.833], [1.94, 5.041, 1.237], [9.156, 0.266, 8.482], [2.4, 10.235, 2.248], [6.579, 6.997, 10.018], [2.725, 9.326, 10.365], [2.35, 2.285, 10.257], [0.265, 7.247, 5.319], [0.214, 8.861, 7.984], [6.568, 4.6, 5.844], [5.574, 2.593, 3.925], [9.315, 10.244, 2.653], [3.579, 2.634, 6.143], [1.403, 4.466, 8.976], [6.189, 9.449, 7.659], [0.099, 8.048, 2.382], [7.718, 9.066, 0.804], [9.978, 2.955, 9.596], [7.741, 4.765, 10.143], [10.583, 10.269, 4.834], [9.34, 4.413, 5.901], [8.684, 3.507, 1.509], [0.553, 1.962, 1.46], [4.048, 0.536, 4.327], [1.219, 4.7, 6.315], [9.408, 5.785, 8.125], [4.68, 5.572, 3.904], [2.02, 10.327, 6.353], [4.099, 2.98, 8.702], [10.105, 7.971, 10.524], [6.785, 1.103, 9.2], [7.558, 4.914, 3.436]], "Y": [[7.851, 2.919, 5.118], [6.404, 3.505, 2.095], [2.935, 6.435, 5.305], [4.567, 9.624, 6.039]], "Zr": [[1.7, 0.402, 0.388], [2.7, 1.645, 7.878], [10.43, 3.877, 7.68], [3.518, 2.808, 4.127], [0.466, 4.062, 4.562], [0.804, 3.621, 0.262], [6.505, 6.487, 4.53], [6.215, 10.598, 0.317], [1.038, 6.873, 0.937], [5.199, 3.622, 7.077], [2.345, 9.057, 8.349], [8.669, 6.546, 10.017], [1.884, 10.511, 4.262], [7.941, 2.773, 9.861]]}}, "run_times": ["melt and quench on the learned potential PET-MAD-S 1.6 (with VASP's single points, to correct its pressure), 6 runs (99 to 104 atoms): 7,538 to 12,922 s each on 4 vCPUs (AMD EPYC, Intel Xeon).", "r²SCAN+rVV10 relaxation in VASP, 6 runs (99 to 104 atoms): 264 to 439 s each on 16 vCPUs (AMD EPYC, Intel Xeon).", "r²SCAN response to a field in VASP, 4 runs (99 to 104 atoms): 768 to 2,508 s each on 16 vCPUs (AMD EPYC, Intel Xeon).", "r²SCAN+rVV10 force constants in VASP, 4 runs (99 to 104 atoms): 525 to 1,075 s each on 16 vCPUs (AMD EPYC, Intel Xeon).", "r²SCAN+rVV10 elastic constants in VASP, 6 runs (99 to 104 atoms): 896 to 1,449 s each on 16 vCPUs (AMD EPYC, Intel Xeon).", "HSE06 levels in VASP, 4 runs (99 to 104 atoms): 158 to 380 s each on 16 vCPUs (AMD EPYC, Intel Xeon).", "r²SCAN optical spectrum in VASP, 4 runs (99 to 104 atoms): 450 to 997 s each on 16 vCPUs (AMD EPYC, Intel Xeon)."]}